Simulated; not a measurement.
{"formula": "Y3CuGeS7", "space_group": "P6_3", "property": "refractive index and optical absorption", "method": {"name": "r²SCAN by independent particles, moved to HSE06's gap, without excitons, local fields, phonons or spin–orbit coupling", "program": "dft", "known_error": "In our tests on 54 crystals with direct gaps over 1.2 eV, it missed the refractive index measured below the gap by 3% on average, while Abbe numbers were about a quarter too high, and absorption near the edge was often only half the measured."}, "notes": ["The onsets share the error of HSE06's gap. In our tests on 80 compounds of Cu or Ag, HSE06 missed the measured gap by 0.35 eV on average, and was usually too narrow.", "Coordinates of k are in the reciprocal axes of the conventional cell.", "The remaining notes are on the crystal's structure and ground state.", "r²SCAN puts Cu's and Ag's filled d levels too high, so such a compound's gap is typically 0.6 to 1.1 eV too narrow, and can close."], "structure": {"cell": {"a": 9.844, "c": 5.855}, "sites": [["Y", "6c", 0.1359, 0.3582, 0], ["Cu", "2a", 0, 0, 0.0673], ["Ge", "2b", "1/3", "2/3", 0.4185], ["S", "2b", "1/3", "2/3", 0.7929], ["S", "6c", 0.0987, 0.577, 0.2593], ["S", "6c", 0.1013, 0.2581, 0.5462]], "relaxed_in": "r²SCAN", "starting_structure": "a calculated one from the Materials Project"}, "values": {"refractive_index_at_long_wavelengths": 2.59, "electronic_permittivity": 6.7, "refractive_index_at_589_nm": 2.75, "refractive_index_at_589_nm_by_polarisation": {"across c": 2.77, "along c": 2.7}, "birefringence_at_long_wavelengths": 0.049, "birefringence_at_589_nm": 0.07, "abbe_number": 13, "onset_of_direct_absorption_at_1_per_μm_eV": 3.12, "onset_above_band_gap_eV": 0.26, "onset_of_direct_absorption_at_10_per_μm_eV": 3.56, "direct_absorption_at_589_nm_per_μm": 0, "efficiency_of_an_ideal_solar_cell_0.5_μm_thick_by_direct_absorption_percent": 3.3}, "ground_state": {"method": "r²SCAN", "program": "dft", "energy_above_hull_meV_per_atom": 0, "magnetic_order": "none"}, "notes_on_the_results": {"notes": ["Every transition is moved up by 0.73 eV, which makes the least direct gap 2.86 eV, as in HSE06. That is also its band gap.", "The transition across r²SCAN's least direct gap, at a point near k = (0, 0, 0.33), is forbidden or nearly so: its Kane energy 2|p|²/m is under 0.01 eV. The first transition at that point whose mean Kane energy is 1 eV or more lies 1.13 eV higher.", "Some polarisation reaches 1 per μm at 3.08 eV, and at 3.29 eV all of them do, a spread of 0.21 eV. By axis, it is first reached at 3.08 eV across c and 3.29 eV along c.", "Up to 10 eV, the mean ε₂, smoothed, has a peak of 10 at 6.6 eV.", "Sunlight (AM1.5G) offers 2.7 mA/cm² above the band gap of 2.86 eV, of which a film 500 nm thick on a mirror, with no reflection at its front, absorbs 1.4. With only the radiative loss of a perfect absorber with that gap, a film's efficiency would be 3.3%."]}, "run_times": {"this_property": ["HSE06 single point with band energies (24 atoms, 36 k-points, bands at 3 k-points): 63 s on 16 vCPUs (AMD EPYC).", "r²SCAN single point with independent-particle optics, 2 runs (24 atoms, 45 k-points): 45 s (1 k-point for the optics, 69 empty bands) and 14 min (124 empty bands) on 4 vCPUs (AMD EPYC).", "Together these used 75 vCPU-minutes."]}}